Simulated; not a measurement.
{"formula": "CaAg2F8", "space_group": "I422", "property": "spin–orbit splittings at the band edges", "method": {"name": "r²SCAN with spin–orbit coupling", "program": "dft", "known_error": "In our tests on 11 semiconductors with no atom heavier than tellurium, r²SCAN's split-off energies were typically 5% under the measured ones (in Carrier and Wei, arXiv:cond-mat/0403409), while its gaps are usually too narrow, and its spin splittings have had only one test against measurement (Sakano et al., arXiv:1205.3005)."}, "notes": ["The bands, and so the gap, were made self-consistent with spin–orbit coupling, with no atom moved.", "Coordinates of k are in the reciprocal axes of the conventional cell.", "The remaining notes are on the crystal's structure and ground state.", "In our tests on oxides and fluorides of Cu or Ag that is beyond divalent, the gap in r²SCAN was typically 45 to 65% narrower than HSE06's, which may itself be too wide."], "caution": "The crystal's structure or ground state is in some doubt; see the notes after the results.", "values": {"r²SCAN_gap_without_the_coupling_eV": 1.8, "r²SCAN_gap_with_the_coupling_eV": 1.79, "valence_top_at": "zone-boundary point k = (0, 0, 1)", "conduction_bottom_at": "zone-boundary point k = (0.5, 0.5, 0)", "valence_spin_splitting_meV": 0, "valence_spin_splitting_coefficient_α_eV_Å": "under 0.05", "conduction_spin_splitting_meV": 0, "conduction_spin_splitting_coefficient_α_eV_Å": "under 0.05"}, "structure": {"cell": {"a": 5.5, "c": 10.569}, "sites": [["Ag", "4d", 0, 0.5, 0.25], ["Ca", "2a", 0, 0, 0], ["F", "16k", 0.1873, 0.3293, 0.6243]], "relaxed_in": "r²SCAN", "starting_structure": "a calculated one from the Open Quantum Materials Database"}, "ground_state": {"method": "r²SCAN", "program": "dft", "energy_above_hull_meV_per_atom": 6, "magnetic_order": "none"}, "notes_on_the_results": {"notes": ["Without the coupling, the valence edge at the zone-boundary point k = (0, 0, 1) has three levels within 404 meV. With it, the second pair of levels there lies 210 meV lower than the first, and the third 458 meV lower. The closest fit to one threefold level has a split-off energy of 213 meV. That doesn't count as a value, since levels so far apart may be unrelated, and fit by chance.", "Without the coupling, the conduction edge isn't a threefold level that lies clear of the other bands, so it gets no split-off energy.", "Spins at the valence edge: the band's two branches lie within 1 meV of each other. Near the zone-boundary point k = (0, 0, 1) they have no splitting that is linear in k, or one with a coefficient under 0.05 eV Å. The fit gives about 0.019, which is too small to be resolved here.", "Spins at the conduction edge: the band's two branches lie within 1 meV of each other. Near the zone-boundary point k = (0.5, 0.5, 0) they have no splitting that is linear in k, or one with a coefficient under 0.05 eV Å. The fit gives about 0.008, which is too small to be resolved here.", "The remaining notes are on the crystal's structure and ground state.", "The crystal lies 6 meV per atom above another structure of this formula, one built by analogy with a form of HgAu₂F₈, in space group P4/mcc."]}, "run_times": {"this_property": ["r²SCAN+SOC single point with band energies (11 atoms, 75 k-points, with a search for the band edges over many further k-points): 27 s on 16 vCPUs (AMD EPYC)."]}}